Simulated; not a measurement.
{"formula": "K4NiF6", "space_group": "R-3c", "property": "magnetic ordering temperature, exchange couplings and magnons", "method": {"name": "r²SCAN+U (U = 2.4 eV on Ni) fit to collinear orders' energies, with a classical Monte Carlo", "program": "The DFT code and UppASD 6.0.2", "known_error": "On oxides and fluorides with a U it was mostly too low, and came within a quarter of the measured ordering temperature for 7 of 9 in our first test but only 1 of 11 in a second, where it gave 0.1 to 2 times the measured one, and it was far too high for a ferromagnetic iodide."}, "notes": ["These values belong to the calculated collinear order, which may well not be the real one, and another order would have others.", "The couplings are from the energies of collinear orders, with the relaxed crystal held. 10 runs were made, in cells of up to 44 atoms. The k-meshes have 16 to 32 points.", "The remaining notes are on the crystal's structure and ground state.", "In our tests on five chlorides and bromides, the gap in r²SCAN with a U was up to 1.5 eV too narrow. We have tested no fluoride, whose gap may be several eV too narrow.", "r²SCAN+U can choose the wrong magnetic order, or give one to a crystal that really has none."], "caution": "The crystal's structure or ground state is in some doubt; see the notes after the results.", "structure": {"cell": {"a": 9.967, "c": 12.504}, "sites": [["K", "6a", 0, 0, 0.25], ["K", "18e", 0.3664, 0, 0.25], ["Ni", "6b", 0, 0, 0], ["F", "36f", 0.0234, 0.177, 0.4058]], "relaxed_in": "r²SCAN+U (U = 2.4 eV on Ni)", "starting_structure": "a calculated one from the Alexandria database"}, "values": {"curie_temperature_K": null}, "ground_state": {"method": "r²SCAN+U", "program": "dft", "energy_above_hull_meV_per_atom": 11, "magnetic_order": "ferromagnetic", "kind_of_order_is_decided_in_this_method": false}, "notes_on_the_results": {"notes": ["They are fitted to E = −Σ J e·e over pairs of unit vectors, so a positive J favours parallel spins. There are 3 couplings, out to 7.1 Å, which take in those of longer bonds. The fit misses the energies by 0.00 meV per spin, where those energies span 0.03 meV per spin. The spins are Ni 2.0 μB, by the orders' net moments.", "No coupling reaches 0.01 meV, so its spins are as good as free, and there are no values.", "The remaining notes are on the crystal's structure and ground state.", "The magnetic order is undecided, since the lowest states are too close to rank with confidence."]}, "run_times": {"this_property": ["r²SCAN+U single point, 2 runs (22 atoms, 32 k-points, spin-polarised): 27 to 28 s each on 4 vCPUs (Intel Xeon).", "r²SCAN+U single point, 8 runs (44 atoms, 16 k-points, spin-polarised): 13 to 23 s each on 16 vCPUs, summing to 2.2 min.", "Together these used 39 vCPU-minutes."]}}